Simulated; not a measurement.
{"material": "amorphous Si₇₁B₂₀Al₉ oxynitride with 20% N", "family": "silicate glasses and oxynitrides", "design": {"base": "Si", "second": "Al", "second_percent": 9, "third": "B", "third_percent": 20, "fourth": null, "fourth_percent": 0, "nitrogen": 20}, "nominal_atomic_percent": {"Al": 3.35, "B": 7.45, "N": 12.55, "O": 50.22, "Si": 26.43}, "method": "One cell of this glass, which learned potentials quenched from the melt and DFT then relaxed. One cell's values scatter about the glass's. Springs kept the hot anions from pairing. So fast a quench leaves more disorder than a real glass has, and the composition may really crystallise or unmix. VASP then calculated the cells in r²SCAN+rVV10 at one k-point, without spin. A cell counts as relaxed if no force is over 0.15 eV/Å. A learned potential proposes how the ions follow a strain or a field, and directions in which it slides are pinned. That can leave one cell's modulus a fifth too high. The moduli are Voigt's averages, an upper bound. Neighbours are counted within 1.32 times the cation's usual distance to its three nearest anions, and their means are over the cations. The mean bond length averages each kind of bond's median. The formation energy is from the elements' crystals and molecules, whose runs had their own cutoff and k-meshes, with no correction. The electrons' responses are plain r²SCAN's. The spectrum is of independent electrons on a finer mesh, with the empty bands raised by HSE06's shift. Tauc's line is fitted where α is 30,000 to 200,000 per cm, and no gap is given where it ends well below the cells' lowest transitions. The index is at 633 nm, from ε∞ in a finite field, with that spectrum's dispersion.", "check_against_measurements": {"summary": "Against measurements on dense films and bulk glasses of oxides and oxynitrides, this method's mean error, and its root-mean-square error in a change, were: density 1% low and 5% (45 cases); Young's modulus 18% low and 21% (29 cases); index 1% high and 3% (34 cases); dielectric constant κ 3% low and 37% (76 cases); Tauc gap 13% low and 23% (31 cases, and 1 with no value). Over amorphous materials of all sorts, they were 1% high and 2% for 50 bond lengths, and 1% high and 13% for 53 coordination numbers. No formation energy or thermal conductivity was compared.", "properties": {"density": {"bar": "met", "least_change_taken_as_resolved": "12%"}, "Young's modulus": {"bar": "missed, with an error in a change of 21% (23% among films), against a bar of 11% and 64% for predicting no change", "least_change_taken_as_resolved": "26%"}, "refractive index": {"bar": "missed, with an error in a change of 4.1% among films, against a bar of 3.5% and 19% for predicting no change", "least_change_taken_as_resolved": "7%"}, "dielectric constant κ": {"bar": "missed, with an error in a change of 37% (45% among films), against a bar of 15% and 90% for predicting no change", "least_change_taken_as_resolved": "45%"}, "Tauc gap": {"bar": "missed, with an error in a change of 23%, against a bar of 9% and 39% for predicting no change", "least_change_taken_as_resolved": "26%"}, "mean bond length": {"bar": "missed, with an error in a change of 2.7% among films, against a bar of 2% and 22% for predicting no change", "least_change_taken_as_resolved": "4%"}, "mean coordination number": {"bar": "missed, with an error in a change of 13% (15% among films), against a bar of 10% and 69% for predicting no change", "least_change_taken_as_resolved": "17%"}}}, "caution": "Some of these results are doubtful; see the notes after them.", "atoms_in_the_cell": {"Al": 3, "B": 8, "N": 13, "O": 51, "Si": 27}, "density_g_per_cm3": 2.286, "youngs_modulus_gpa": 87.101, "mean_coordination": 3.789, "mean_bond_length_angstrom": 1.619, "formation_energy_ev_per_atom": -2.45, "static_dielectric_constant": 4.412, "refractive_index": 1.562, "tauc_gap_ev": 6.83, "bulk_modulus_gpa": 56.168, "shear_modulus_gpa": 35.078, "electronic_dielectric_constant": 2.404, "hse06_gap_between_levels_at_gamma_ev": 5.596, "failures": [], "structure_from_the_learned_potential": {"cubic_cell_side_angstrom": 11.211, "positions_angstrom": {"Al": [[2.532, 0.29, 9.471], [5.723, 11.051, 1.534], [5.772, 5.071, 5.204]], "B": [[9.591, 9.681, 6.901], [1.638, 1.42, 1.205], [11.133, 11.041, 0.42], [5.521, 10.883, 8.968], [6.333, 7.629, 5.14], [4.85, 4.243, 9.507], [7.753, 3.024, 6.021], [10.13, 2.244, 5.729]], "N": [[7.553, 11.185, 0.965], [2.736, 2.258, 5.838], [5.446, 8.811, 5.301], [5.507, 3.232, 10.336], [2.207, 1.092, 2.467], [6.124, 10.051, 7.923], [4.944, 1.546, 1.392], [10.91, 9.898, 10.762], [6.085, 0.504, 10.0], [8.839, 2.313, 6.164], [5.579, 5.478, 9.854], [3.994, 4.754, 5.743], [2.048, 9.642, 9.477]], "O": [[10.53, 3.44, 10.535], [0.996, 3.3, 7.774], [9.109, 0.578, 9.929], [10.508, 5.132, 8.579], [2.697, 9.701, 2.921], [10.028, 10.0, 5.669], [10.244, 0.35, 1.273], [4.415, 10.09, 0.789], [6.485, 6.528, 5.873], [10.462, 3.27, 1.887], [3.909, 4.108, 8.529], [1.793, 0.859, 8.024], [4.417, 8.062, 9.679], [6.067, 5.161, 3.483], [1.939, 5.626, 7.539], [4.153, 10.704, 9.02], [4.531, 8.151, 2.5], [8.826, 1.443, 3.02], [6.818, 7.535, 8.695], [10.705, 7.34, 1.61], [1.522, 2.705, 0.761], [2.207, 11.074, 4.993], [4.494, 0.051, 6.337], [4.471, 6.476, 7.697], [8.442, 6.355, 2.511], [10.679, 5.558, 3.554], [1.612, 4.309, 4.427], [8.481, 8.893, 7.116], [8.09, 4.242, 9.8], [9.673, 5.936, 10.877], [7.035, 4.773, 1.0], [4.376, 0.997, 3.995], [3.684, 3.305, 3.362], [0.024, 1.621, 6.148], [0.59, 7.394, 10.393], [8.234, 3.912, 3.202], [3.655, 8.951, 7.28], [8.16, 9.675, 9.658], [6.796, 7.76, 3.828], [3.415, 1.502, 10.341], [8.938, 10.11, 3.125], [0.731, 5.179, 0.695], [0.238, 10.395, 3.48], [6.029, 10.295, 3.041], [10.426, 3.097, 4.432], [6.691, 3.697, 5.929], [10.112, 8.02, 4.019], [10.973, 5.03, 6.134], [2.182, 8.612, 0.746], [1.168, 0.418, 0.316], [10.262, 10.145, 8.025]], "Si": [[1.785, 10.885, 3.444], [4.9, 1.741, 10.888], [1.427, 1.97, 6.958], [9.8, 10.336, 9.55], [5.346, 6.887, 8.986], [1.193, 8.878, 10.666], [8.828, 0.115, 2.073], [0.225, 3.642, 0.653], [7.648, 0.08, 10.524], [0.522, 4.815, 7.563], [9.905, 6.846, 2.935], [3.539, 5.213, 7.33], [3.058, 3.663, 4.842], [0.076, 4.583, 4.635], [3.851, 1.815, 2.685], [7.371, 8.982, 8.294], [6.701, 4.455, 10.676], [9.655, 4.654, 9.879], [10.146, 9.633, 4.089], [11.06, 6.489, 0.29], [5.614, 8.858, 3.544], [3.506, 9.137, 8.872], [9.435, 2.912, 3.045], [7.353, 5.132, 2.561], [4.936, 9.722, 6.601], [3.481, 9.1, 1.642], [3.493, 0.798, 5.339]]}}, "structure_relaxed_by_dft": {"cubic_cell_side_angstrom": 11.179, "positions_angstrom": {"Al": [[2.48, 0.29, 9.507], [5.74, 11.038, 1.539], [5.751, 5.043, 5.196]], "B": [[9.566, 9.671, 6.851], [1.656, 1.395, 1.158], [11.118, 11.003, 0.383], [5.489, 10.869, 8.937], [6.35, 7.593, 5.134], [4.812, 4.245, 9.472], [7.708, 2.982, 6.034], [10.07, 2.221, 5.76]], "N": [[7.56, 0.006, 0.946], [2.727, 2.249, 5.846], [5.445, 8.773, 5.285], [5.476, 3.231, 10.292], [2.217, 1.051, 2.42], [6.091, 10.022, 7.903], [4.96, 1.559, 1.398], [10.873, 9.845, 10.729], [6.073, 0.524, 9.956], [8.787, 2.263, 6.215], [5.547, 5.48, 9.83], [3.969, 4.758, 5.721], [2.025, 9.605, 9.444]], "O": [[10.471, 3.425, 10.518], [0.972, 3.329, 7.725], [9.103, 0.589, 9.871], [10.48, 5.156, 8.584], [2.753, 9.646, 2.927], [9.994, 10.006, 5.618], [10.259, 0.372, 1.252], [4.451, 10.065, 0.785], [6.496, 6.487, 5.861], [10.428, 3.238, 1.906], [3.861, 4.121, 8.503], [1.753, 0.881, 8.058], [4.413, 8.065, 9.646], [6.028, 5.159, 3.473], [1.92, 5.661, 7.511], [4.12, 10.694, 9.0], [4.594, 8.111, 2.476], [8.831, 1.401, 3.046], [6.814, 7.517, 8.662], [10.671, 7.342, 1.619], [1.503, 2.686, 0.752], [2.195, 11.042, 4.969], [4.479, 0.051, 6.32], [4.467, 6.479, 7.663], [8.414, 6.314, 2.487], [10.64, 5.519, 3.525], [1.573, 4.273, 4.461], [8.449, 8.891, 7.068], [8.047, 4.235, 9.749], [9.62, 5.923, 10.871], [7.005, 4.742, 0.988], [4.359, 0.991, 3.983], [3.648, 3.293, 3.357], [0.02, 1.612, 6.135], [0.598, 7.349, 10.372], [8.174, 3.867, 3.188], [3.626, 8.932, 7.244], [8.137, 9.658, 9.62], [6.854, 7.756, 3.833], [3.394, 1.495, 10.358], [8.947, 10.036, 3.055], [0.711, 5.158, 0.718], [0.272, 10.301, 3.429], [6.053, 10.285, 3.043], [10.346, 3.103, 4.465], [6.647, 3.661, 5.911], [10.075, 7.968, 4.044], [10.897, 5.072, 6.127], [2.217, 8.574, 0.74], [1.197, 0.403, 0.232], [10.24, 10.112, 7.984]], "Si": [[1.809, 10.825, 3.414], [4.889, 1.747, 10.861], [1.41, 1.97, 6.961], [9.783, 10.303, 9.51], [5.333, 6.885, 8.96], [1.201, 8.832, 10.643], [8.841, 0.112, 2.049], [0.207, 3.621, 0.667], [7.637, 0.112, 10.475], [0.504, 4.848, 7.542], [9.867, 6.817, 2.934], [3.515, 5.227, 7.301], [3.034, 3.653, 4.841], [0.042, 4.576, 4.646], [3.844, 1.812, 2.671], [7.352, 8.968, 8.257], [6.66, 4.449, 10.632], [9.608, 4.648, 9.86], [10.134, 9.582, 4.055], [11.016, 6.469, 0.309], [5.653, 8.839, 3.537], [3.484, 9.127, 8.835], [9.398, 2.889, 3.064], [7.314, 5.102, 2.549], [4.917, 9.69, 6.574], [3.524, 9.058, 1.634], [3.476, 0.801, 5.33]]}}, "notes_on_the_results": {"known_limit": "Over the 6 cells of amorphous Si₇₁B₂₀Al₉ oxynitride with 20% N, 8 of the 45 B atoms have only two neighbours. The learned potential's fast quench often leaves such atoms, so boron's coordination here, and the properties that depend on it, needn't be a real glass's."}, "run_times": ["melt and quench on the learned potential PET-MAD-S 1.6 (with VASP's single points, to correct its pressure), 6 runs (97 to 102 atoms): 5,637 to 6,289 s each on 4 vCPUs (AMD EPYC).", "r²SCAN+rVV10 relaxation in VASP, 6 runs (97 to 102 atoms): 391 to 486 s each on 16 vCPUs (AMD EPYC, Intel Xeon).", "r²SCAN response to a field in VASP, 4 runs (97 to 102 atoms): 910 to 1,574 s each on 16 vCPUs (AMD EPYC, Intel Xeon).", "r²SCAN+rVV10 force constants in VASP, 4 runs (97 to 102 atoms): 367 to 844 s each on 16 vCPUs (AMD EPYC, Intel Xeon).", "r²SCAN+rVV10 elastic constants in VASP, 6 runs (97 to 102 atoms): 549 to 1,140 s each on 16 vCPUs (AMD EPYC, Intel Xeon).", "HSE06 levels in VASP, 4 runs (97 to 102 atoms): 89 to 157 s each on 16 vCPUs (AMD EPYC, Intel Xeon).", "r²SCAN optical spectrum in VASP, 4 runs (97 to 102 atoms): 357 to 604 s each on 16 vCPUs (AMD EPYC, Intel Xeon).", "r²SCAN response to a field in VASP (again, by damped steps, as the Born charges had missed their sum rule), 2 runs (97 to 102 atoms): 844 to 2,938 s each on 16 vCPUs (AMD EPYC, Intel Xeon)."]}